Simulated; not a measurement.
{"step": "BCl2* → BCl* + Cl*", "face": "Rh(100)", "about": "Part of a network of reactions for the thermal atomic layer deposition of Rh on itself. The slab was cut from the crystal at rev-vdW-DF2's lattice (a = 3.811 Å), and is 7.6 Å thick, with its lowest 60% of atoms held. In rev-vdW-DF2 its surface energy is 14% above that of the lowest face that was tried, (111). In rev-vdW-DF2's tests of this slab with Cl, CO and an adatom, a finer k-mesh than the energies' moved an energy of adsorption by up to 0.01 eV (0.6%), a wider cell (where the site was the same) by 0.007 eV (0.4%), and more held layers by 0.02 eV (1.1%), where the percentages are of those energies' mean size.", "method": "Plane-wave PAW DFT in our DFT code. rev-vdW-DF2 made the structures and vibrations, from starts that learned potentials proposed, and r²SCAN+rVV10, optB88-vdW and RPBE are single points on those structures. optB88-vdW is close kin to rev-vdW-DF2, so their agreement shows little, and RPBE has no dispersion, so it binds large fragments too weakly. A star marks what is adsorbed. Each fragment is alone in its cell on a clean face, where a film that grows is crowded and rough. Energies are electronic, with no zero-point energy unless they say so. The slab is Rh80, with its lowest 48 atoms held, in a cell of 1.16 nm² by 22.5 Å, with a dipole correction. Its k-mesh is 2×2 shifted for structures and 3×3 for energies, which are extrapolated from a Gaussian smearing of 0.2 eV. Each energy had a search for lower electronic states. rev-vdW-DF2's also tested for a magnet, and the other methods have spin only where it found one. Wavenumbers are with the slab held still, so by the reduced mass the stretch of a bond to one of its atoms is too low, by up to about half where that atom is much the lighter. Reactants and products are each at their lowest found, and apart, from runs that aren't among those timed here. Atoms count as bonded within 1.22 times the sum of their covalent radii plus 0.1 Å, and hollows of different stacking aren't told apart.", "search": "The learned potential PET-MAD began 18 scans and 40 guesses with the bonds half made, and refined the lowest. DFT tried 1 of the lowest paths, and a lower one may exist. Moves between sites and conformers are taken to be faster than the step. One calculator jumped between all these structures, which is the likely cause of any warning on its trajectory's energy.", "known_errors": ["Against 15 barriers of small molecules on Ru, Rh, Ir and NiAl, derived from measurements (three are those of functionals that match molecular beams, one of them RPBE), the mean absolute error was 0.41 eV (46% of the mean size) in rev-vdW-DF2, 0.50 (55%) in r²SCAN+rVV10, 0.35 (39%) in optB88-vdW and 0.16 (18%) in RPBE. On average rev-vdW-DF2 put the 7 from the gas 0.56 eV (77%) too low, the 5 splittings on the surface 0.29 eV (31%) too low and the 3 recombinations 0.28 eV (22%) too high. In rev-vdW-DF2, 29 differences between them of over 0.2 eV (0.87 on average) were 58% off, and 86% had the right sign. So rev-vdW-DF2 missed our pass mark (0.2 eV and 25%, with differences under 50% off and 85% right in sign). RPBE met it. Trends between faces are barely tested. No measured case had a halogen, a precursor or a large ligand, or was on Mo or a silicide.", "A random 162 steps were searched again on PET-MAD alone, about three times as hard and from another seed. In rev-vdW-DF2 its top was over 0.1 eV lower (about 14% of a typical barrier) in 24, and that much higher in 11. Only 10 of the lower ones were converged saddles that lead to the products, and those were at most 0.5 eV lower.", "As a test of the program alone, VASP made r²SCAN+rVV10 single points on the same structures for 1099 steps of smaller fragments without spin. Its barriers differed from our DFT code's by a mean 0.004 eV (0.6% of their mean size), and by at most 0.03."], "outcome": "In DFT a rough band between a minimum of the reactants and one of the products showed no saddle above both, so the top is the highest minimum on it.", "top_above_the_reactants_eV": {"rev-vdW-DF2": 0.26, "r²SCAN+rVV10": 0.29, "optB88-vdW": 0.21, "RPBE": 0.2, "range": "0.09 eV, 37% of their mean size (0.08 eV without RPBE)"}, "reaction_energy_eV": {"rev-vdW-DF2": -1.22, "r²SCAN+rVV10": -1.39, "optB88-vdW": -1.14, "RPBE": -1.15, "range": "0.25 eV, 20% of their mean size (0.25 eV without RPBE)", "signs": "agree"}, "rates": {"about": "By transition-state theory, at kT/h over the highest in free energy of the top and the two sides, with no tunnelling, diffusion or count of equivalent paths. Where two fragments meet, a constant is per site, and is to be multiplied by both coverages. The adsorbate's atoms vibrate harmonically on a rigid slab, with imaginary modes and those under 50 cm⁻¹ raised to that, which understates the entropy of what is loosely bound.", "°C": [200, 300, 400], "forward": {"rev-vdW-DF2_zero_point_change_to_the_top_eV": 0.0, "rev-vdW-DF2_prefactor_over_the_top_at_300_°C_per_s": "4.6e+13", "log10_rate_constant_per_s": {"rev-vdW-DF2": [10.8, 11.4, 11.8], "r²SCAN+rVV10": [10.5, 11.1, 11.6], "optB88-vdW": [11.4, 11.9, 12.2], "RPBE": [11.5, 11.9, 12.3], "range": [1.0, 0.8, 0.7], "range_without_RPBE": [0.9, 0.8, 0.6]}}, "backward": {"rev-vdW-DF2_zero_point_change_to_the_top_eV": 0.01, "rev-vdW-DF2_prefactor_over_the_top_at_300_°C_per_s": "3.3e+13", "log10_rate_constant_per_s": {"rev-vdW-DF2": [-2.4, 0.5, 2.5], "r²SCAN+rVV10": [-4.5, -1.3, 0.9], "optB88-vdW": [-1.0, 1.6, 3.5], "RPBE": [-1.0, 1.6, 3.4], "range": [3.5, 2.9, 2.6], "range_without_RPBE": [3.5, 2.9, 2.6]}}}, "in_rev-vdW-DF2": {"apart": {"BCl2*": "B to 2 Rh; Cl to 2 Rh", "BCl*": "B to 4 Rh", "Cl*": "Cl to 4 Rh"}, "along_the_path": {"before": {"eV_against_the_top_on_the_structures_mesh": 0.0, "parting_B2–Cl3_Å": 1.83, "bonded": "B to 2 Rh"}, "top": {"eV_against_the_top_on_the_structures_mesh": 0.0, "parting_B2–Cl3_Å": 1.83, "bonded": "B to 2 Rh"}, "after": {"eV_against_the_top_on_the_structures_mesh": -1.52, "parting_B2–Cl3_Å": 5.4, "bonded": "B to 4 Rh; Cl to 4 Rh"}}, "at_the_top": {"bonds_to_the_slab_Å": {"B2–Rh(s)": [2.09, 2.09]}, "own_bonds_Å": {"Cl1–B2": 1.83, "B2–Cl3": 1.83}, "bader_charge_e": -0.09, "bader_charges_e": {"Cl1": -0.61, "B2": 1.13, "Cl3": -0.61}, "work_function_eV": {"clean": 5.37, "with_it": 5.4}, "d_band_centre_of_the_bonded_atoms_when_clean_eV": -1.69, "largest_move_of_a_slab_atom_Å": 0.05, "wavenumbers_cm-1": "61i 39 55 116 127 298 320 662 669", "structure_Å": "Cl1 0.00 0.00 2.58; B2 -0.12 -1.56 1.62; Cl3 -0.24 -3.12 2.56; Rh(s) -1.45 -1.54 0.00; Rh(s) 1.21 -1.56 0.00"}}, "run_times": ["a search for a fragment's poses with the learned potential PET-MAD (83 atoms): 562 s on 16 vCPUs (AMD EPYC).", "a search for a step's saddles with the learned potential PET-MAD (83 atoms): 989 s on 16 vCPUs (AMD EPYC).", "rev-vdW-DF2 search for a saddle and its ends in our DFT code, with the learned potential PET-MAD choosing the steps (83 atoms): 1,049 s on 16 vCPUs (AMD EPYC).", "rev-vdW-DF2 relaxation of a slab in our DFT code (80 atoms): 67 s on 16 vCPUs (Intel Xeon).", "rev-vdW-DF2 single point on a slab in our DFT code, with a search for lower electronic states, 3 runs (80 to 83 atoms): 26 to 711 s each on 16 vCPUs (AMD EPYC, Intel Xeon).", "r²SCAN+rVV10 single point on a slab in our DFT code, with a search for lower electronic states, 2 runs (80 to 83 atoms): 292 to 309 s each on 16 vCPUs (Intel Xeon).", "optB88-vdW single point on a slab in our DFT code, with a search for lower electronic states, 2 runs (80 to 83 atoms): 98 to 101 s each on 16 vCPUs (Intel Xeon).", "RPBE single point on a slab in our DFT code, with a search for lower electronic states, 2 runs (80 to 83 atoms): 41 to 70 s each on 16 vCPUs (Intel Xeon).", "rev-vdW-DF2 force constants of an adsorbate by finite differences in our DFT code (83 atoms): 412 s on 16 vCPUs (AMD EPYC)."]}